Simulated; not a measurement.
{"formula": "Ag2Cr2SbS6", "space_group": "C2/m", "property": "relaxed structure and formation energy", "method": {"name": "r²SCAN", "program": "dft", "known_error": "On compounds other than oxides and halides in our tests, it missed measured formation enthalpies by 0.06 eV per atom and volumes by 1.6% on average. Its competing phases and elements may have used one too. Put on one zero, their energies agreed within 0.13 meV per atom in nine of ten, but about one magnetic run in fifty ended in another state."}, "notes": ["A learned potential took the relaxation's first steps, and DFT finished it. No distortion of lower symmetry was looked for, except any that an order of spins or orbitals brings, so the crystal may be unstable against one.", "The values with spin–orbit coupling rest on a further run, with no atom moved and the spins started along c. All the others leave it out.", "The hull is built from a list of measured and predicted phases of these elements, in the same method. Most of those were relaxed by a learned potential and then loosely by DFT, which in a few left the potential's cell as it was.", "In our tests the cohesive energies of 22 transition metals missed by 0.4 eV per atom on average, and a compound carries its elements' errors in proportion.", "A label such as S1 counts that element's sites, in the structure's order.", "Our list of phases has no other structure of this formula, so none was compared.", "Its gap is called direct or indirect in the zone of the magnetic cell, which is twice as large as the crystal's primitive cell and folds its bands.", "r²SCAN can choose the wrong magnetic order, or give one to a crystal that really has none."], "caution": "Some of these results are doubtful; see the notes after them.", "values": {"formation_energy_eV_per_atom": -0.577, "energy_above_hull_meV_per_atom": 49, "cohesive_energy_eV_per_atom": 3.58, "band_gap_eV": 0.57, "gap_is_direct": false, "least_direct_gap_eV": 0.69, "density_g_per_cm3": 4.21, "volume_Å3_per_atom": 22.72, "magnetic_order": "antiferromagnetic", "kind_of_order_is_decided_in_this_method": true, "net_moment_μB_per_formula_unit": 0.0, "formation_energy_with_spin_orbit_eV_per_atom": -0.573, "band_gap_with_spin_orbit_eV": 0.57, "dimensions_of_bonding": 3, "is_polar": false, "nearest_neighbours_Å": {"Ag–S": 2.35, "Cr–S": 2.38, "Sb–S": 2.6}, "neighbours": {"Ag": "2 S at 2.35 Å (178° apart)", "Cr": "6 S (2 at 2.38, 2 at 2.40 and 2 at 2.45 Å) [CrS₆ octahedron, angles 81 to 95°]", "Sb": "6 S (2 at 2.60 and 4 at 2.61 Å) [SbS₆ octahedron, angles 83 to 97°]", "S1": "2 Cr at 2.38 Å and 1 Sb at 2.60 Å", "S2": "1 Ag at 2.35 Å, 2 Cr at 2.40 and 2.45 Å and 1 Sb at 2.61 Å"}, "shortest_distances_of_other_pairs_Å": {"Cr–Cr": 3.48, "Ag–Ag": 3.53, "Cr–Sb": 3.6}, "lowest_mixture_of_other_formulas": [{"formula": "Ag2Cr3SbS8", "space_group": "R-3m", "share_of_atoms": 0.636, "formation_energy_eV_per_atom": -0.696, "structure_is_by_analogy": true}, {"formula": "AgCrS2", "space_group": "R-3m", "share_of_atoms": 0.182, "formation_energy_eV_per_atom": -0.744, "structure_is_by_analogy": true}, {"formula": "AgSbS2", "space_group": "C2/c", "share_of_atoms": 0.182, "formation_energy_eV_per_atom": -0.264, "structure_is_from": "the Materials Project"}], "energy_above_that_mixture_meV_per_atom": 49}, "structure": {"cell": {"a": 6.295, "b": 10.868, "c": 7.588, "beta": 105.7}, "sites": [["Ag", "4g", 0, 0.1767, 0], ["Cr", "4h", 0, 0.3398, 0.5], ["Sb", "2c", 0, 0, 0.5], ["S", "4i", 0.4135, 0, 0.6821], ["S", "8j", 0.1228, 0.1801, 0.3216]], "relaxed_in": "r²SCAN", "before_relaxation": {"source": "a calculated one from the Alexandria database", "space_group": "C2/m", "cell": {"a": 6.338, "b": 10.921, "c": 7.657, "beta": 106.72}, "sites": [["Ag", "4g", 0, 0.1778, 0], ["Cr", "4h", 0, 0.3404, 0.5], ["Sb", "2c", 0, 0, 0.5], ["S", "4i", 0.42, 0, 0.6792], ["S", "8j", 0.122, 0.1818, 0.3237]]}}, "notes_on_the_results": {"notes": ["Through its 6 S, Cr shares edges with 3 Cr and 3 Sb. Through its 6 S, Sb shares edges with 6 Cr. That count leaves out Ag.", "The formation energy is relative to fcc Ag, antiferromagnetic bcc Cr, rhombohedral Sb and orthorhombic S₈.", "The AgCrS₂ in the mixture lies 14 meV per atom below a measured form, which is in space group R3m (COD 1534298).", "Without a U, the gap in r²SCAN of a compound with moments on an open d shell can be several times too narrow."]}, "run_times": {"relaxation_and_ground_state": ["The learned potential PET-OMat, first guess at the structure, which DFT may not use (11 atoms): 7 s on 4 vCPUs (Intel Xeon).", "r²SCAN single point, 6 runs (11 atoms): from 7 s (45 k-points, spin-polarised) to 17 s (48 k-points, spin-polarised, light settings) on 4 vCPUs (AMD EPYC), summing to 73 s.", "r²SCAN single point, 13 runs (spin-polarised): from 9 s (22 atoms, 30 k-points, light settings) to 25 s (22 atoms, 96 k-points) on 16 vCPUs (AMD EPYC), summing to 2.8 min.", "r²SCAN relaxation (11 atoms, 100 k-points, spin-polarised, 6 steps): 17 s on 16 vCPUs (AMD EPYC).", "r²SCAN single point with band energies, 4 runs (22 atoms, spin-polarised): from 20 s (32 k-points, bands at 15 k-points) to 64 s (96 k-points, bands at 98 k-points) on 16 vCPUs (AMD EPYC), summing to 2.6 min.", "r²SCAN+SOC single point with band energies (22 atoms, 32 k-points, bands at 15 k-points): 3.8 min on 16 vCPUs (AMD EPYC).", "Together these used 2.6 vCPU-hours."]}}